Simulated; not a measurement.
{"formula": "NaYTe4O10", "space_group": "P4_2/nbc", "property": "relaxed structure and ground state", "method": {"name": "vdW-DF-cx", "program": "VASP 6.6.1", "in_general": "The crystal is relaxed with density functional theory in VASP, a plane-wave PAW code, using vdW-DF-cx, a nonlocal van der Waals functional, with spin. DFT starts from a learned potential's guess (PET-MAD or PET-OMat) where that lies near the starting structure, and from the starting structure too where the guess goes far. A few collinear magnetic orders are tried wherever a moment survives, and the relaxation keeps the starting symmetry unless such an order lowers it. All this is at 0 K, for perfectly ordered crystals, without zero-point energy, spin–orbit coupling or a Hubbard U. VASP gives the energies, forces and stresses, and our own optimiser moves the atoms and the cell, with the stress corrected for the finite cutoff."}, "structure": {"origin_choice": 2, "cell": {"a": 8.934, "c": 13.424}, "sites": [["Na", "4c", 0.25, 0.25, 0.25], ["Y", "4a", 0.25, 0.25, 0], ["Te", "16k", 0.0347, 0.559, 0.1195], ["O", "8j", 0.5482, 0.5482, 0.25], ["O", "16k", 0.0263, 0.1275, 0.9488], ["O", "16k", 0.0912, 0.1735, 0.3728]], "relaxed_in": "vdW-DF-cx", "starting_structure": "a measured one from the Crystallography Open Database", "before_relaxation": {"space_group": "P4_2/nbc", "origin_choice": 2, "cell": {"a": 8.934, "c": 13.485}, "sites": [["Na", "4c", 0.25, 0.25, 0.25], ["Y", "4a", 0.25, 0.25, 0], ["Te", "16k", 0.0348, 0.5557, 0.1218], ["O", "8j", 0.5466, 0.5466, 0.25], ["O", "16k", 0.03, 0.1254, 0.9464], ["O", "16k", 0.0924, 0.1694, 0.3716]]}}, "values": {"volume_Å3_per_atom": 16.74, "density_g_per_cm3": 4.85, "formation_energy_eV_per_atom": -1.636, "band_gap_eV": 3.12, "least_direct_gap_eV": 3.13, "magnetic_order": "none"}, "measured": ["Measured at 298 K: a = 8.934 Å and c = 13.485 Å (Kim et al., Inorganic Chemistry, 2014; COD 4341953). The relaxed volume is 0.5% smaller. In the measured cell, the relaxed fractional coordinates put every atom within 0.05 Å of its measured place."], "notes_on_the_results": {"notes": ["Relaxed NaYTe₄O₁₀: space group P4_2/nbc, 64 atoms in the primitive cell, 16.74 Å³ per atom, 4.85 g/cm³", "Neighbours: Na has 6 O (4 at 2.28 and 2 at 2.55 Å). Y has 8 O (4 at 2.32 and 4 at 2.38 Å). Te has 4 O (3 at 1.88 to 2.00 and 1 at 2.43 Å) [TeO₃ trigonal pyramid]. O1 has 2 Te at 2.00 Å (135° apart) and 1 Na at 2.55 Å. O2 has 2 Te at 1.90 and 2.43 Å and 1 Y at 2.38 Å. O3 has 1 Te at 1.88 Å, 1 Na at 2.28 Å and 1 Y at 2.32 Å. The shortest Na–Y distance is 3.36 Å.", "Formation energy: −1.636 eV per atom, from bcc Na (space group Im-3m), hcp Y (space group P6_3/mmc), trigonal Te (space group P3_121) and O₂ molecules.", "Magnetism: no moments survive from a start with parallel spins.", "Band gap (vdW-DF-cx): 3.12 eV, indirect, from a point near k = (0, 0, 0.22) to Γ. At their nearest, the two edges' k-points lie 0.10 Å⁻¹ apart. The least direct gap is 3.13 eV, at Γ. Here k is in the reciprocal axes of the conventional cell."]}, "run_times": {"this_calculation": ["The learned potential PET-MAD, first guess at the structure, which DFT may not use (64 atoms): 19 s on 4 vCPUs (AMD EPYC).", "VASP, vdW-DF-cx single point, 2 runs (64 atoms): 12 min (36 k-points) and 13 min (4 k-points, spin-polarised, light settings) on 32 vCPUs (AMD EPYC).", "The learned potential PET-OMat, finite-difference Hessian to precondition DFT's relaxation (64 atoms): 14 s on 4 vCPUs (AMD EPYC).", "VASP, vdW-DF-cx relaxation (64 atoms, 4 k-points, 4 steps): 50 min on 32 vCPUs (Intel Xeon).", "VASP, vdW-DF-cx single point with band energies (64 atoms, 8 k-points, bands at 60 k-points): 30 min on 32 vCPUs (AMD EPYC).", "Together these used 56 vCPU-hours."]}}